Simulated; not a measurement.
{"formula": "Pt7In", "space_group": "Fm-3m", "property": "Bader charges", "method": {"name": "r²SCAN, with Bader's analysis of the density", "program": "our DFT code", "known_error": "In our tests on over 100 crystals, our DFT code's and VASP's mean charges of an element differed by 0.01 e in the median, and by about 0.3 e at most, in perchlorates, where our DFT code's match a calculation with all the electrons."}, "notes": ["Sites are numbered by element in the order of the structure's list, and are given only where an element's atoms differ by 0.05 e or more.", "A Bader charge is not an oxidation state: in a salt it's usually smaller, and in an alloy it also counts how the atoms share the space.", "Our own script averages the atoms' charges, and gives any maximum of the density on a bond between two like atoms of a non-metal or metalloid to those atoms.", "Electrons between the atoms, as in an electride, count as an atom's unless the density has a maximum there.", "The values leave out spin–orbit coupling."], "values": {"mean_charges_e": {"Pt": -0.17, "In": 1.16}, "charges_of_unlike_sites_e": {"Pt1": -0.01, "Pt2": -0.19}, "mean_basin_volumes_Å3": {"Pt": 16.2, "In": 12.4}}, "structure": {"cell": {"a": 7.953}, "sites": [["Pt", "4a", 0, 0, 0], ["Pt", "24d", 0, 0.25, 0.25], ["In", "4b", 0.5, 0.5, 0.5]], "relaxed_in": "r²SCAN", "starting_structure": "a calculated one from the Alexandria database"}, "ground_state": {"method": "r²SCAN", "program": "our DFT code", "energy_above_hull_meV_per_atom": 1, "magnetic_order": "none"}, "run_times": {"this_property": ["Our DFT code, r²SCAN single point with Bader charges (8 atoms, 9×9×9 k-mesh): 20 s on 4 vCPUs (Intel Xeon)."]}}